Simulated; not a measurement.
{"step": "the O vacancy + H₂ → 2 H on its cations", "site": "a vacancy of O", "place": "2.6 Å into the amorphous HfO₂ from interface 1, amorphous HfO₂ under amorphous SiO₂", "stack": "amorphous HfO₂ on amorphous SiO₂ (model 2)", "series": ["the step the O vacancy + H₂ → 2 H on its cations, at the O vacancy of amorphous HfO₂ in a stack of amorphous HfO₂ on amorphous SiO₂ (model 2), by its depth at interface 1, amorphous HfO₂ under amorphous SiO₂"], "model": "The clean cell has 225 atoms and is 11.0 × 11.0 Å in the plane. It repeats 12 Å of amorphous HfO₂ and 13 Å of amorphous SiO₂, with no vacuum. The periodic stack has 12 Å of amorphous HfO₂ and 13 Å of amorphous SiO₂, with two abrupt interfaces and no hydrogen. Both glasses were melted and quenched together, with walls to keep their cations from mixing, on the learned potential NEP89, and then annealed on the learned potential PET-MAD, while a restraint kept the layers from polarising along the normal. This one was chosen from 12 that r²SCAN relaxed, by their energies, gaps, built-in fields and odd coordinations. r²SCAN aged it by keeping whichever of 630 local disturbances lowered it, and relaxed its atoms and its period at a fixed area. It is one model of many possible local structures.", "method": "Plane-wave PAW DFT in our DFT code, with waves that fade out about a cutoff of 510 eV and end at 561, the one k-point (¼, ¼, ¼) and 0.01 eV of Gaussian smearing. A model of springs sketched routes for this step, with its possible partners and the sides from which they meet. A learned potential followed those, and proposed 2 routes. The meta-GGA r²SCAN took a single point at each one's top, and relaxed the ends of each, with all atoms free in a fixed lattice. It ran a climbing-image nudged elastic band of five inner images on 2 of them, and the one with about the lowest top is given, with a preference for the named bonds and for low ends. The screened hybrid HSE06 then relaxed that route's ends and band again. The values in the double range-separated hybrid HISS are single points on HSE06's structures. The values in r²SCAN+rVV10 and the GGA RPBE are single points on r²SCAN's structures. The periodic images of each stage's fitted dipole are removed by this study's own model of layered dielectrics. Every functional's start, top and end were solved with a search for lower electronic states. This is one step at one site of one model, and another mechanism can be lower. The energies have no vibrations, tunnelling or temperature.", "known_errors": "Against 10 measured activation energies of H₂'s reaction with dangling bonds and of the H's loss, with zero-point terms, HSE06 was 0.35 eV off on average (16% of their size). That missed our marks, but beat predicting no change between like cases. The others' mean misses were: HISS 0.36 eV (17%), r²SCAN 0.39 eV (18%). At the Si and Ge of a channel, its barriers counted from H₂ in the gas were on average 0.33 eV too low (21%), and its energies to free an H atom 0.48 eV too high (18%). Some of the measured barriers count from H₂ dissolved in the oxide, which could move that first error by 0.1 eV (6%) either way. Those are all in Si, SiGe, SiC or SiO₂, and no other material's, passivant's or step's energy was checked. In 162 cases drawn at random, a wider search from another seed found a top over 0.1 eV lower in r²SCAN for 11, by up to 1.05 eV (65% of its barrier). In 124 cases, VASP's r²SCAN barrier on the same structures differed by 0.01 eV on average (0.9%). A site alone was relaxed once from the clean stack's structure, with no search for lower forms. ", "notes": ["In r²SCAN another route's end, with the products placed otherwise, lies 0.41 eV under this one's, so the barrier from there is that much higher.", "The two paths differ in whether Hf31–O156 changes, so some of the functionals' spread may come from that."], "conventions": "The reaction energy is the end's less the start's. Each is this route's own local minimum, with the reactants or the products side by side, and their lowest form can lie well under it. Atoms keep their numbers in the clean stack, but for added ones and the site's own H, which follow those, and z runs across the layers. Each near atom is given in one periodic image, so a bond may cross the cell's edge. An IAO charge is an atom's charge in our DFT code's intrinsic atomic orbitals.", "bonds_in_HSE06": {"broken": ["Hf5–O156", "Hf33–H227", "H226–H227"], "formed": ["Hf1–H226", "Hf1–H227", "Hf30–H226", "Hf30–H227", "Hf31–H227"]}, "barrier_eV": {"HSE06": 0.62, "HISS": 0.66, "r²SCAN": 0.62, "r²SCAN+rVV10": 0.63, "RPBE": 0.56}, "reverse_barrier_eV": {"HSE06": 2.48, "HISS": 2.6, "r²SCAN": 2.45, "r²SCAN+rVV10": 2.41, "RPBE": 2.35}, "reaction_energy_eV": {"HSE06": -1.86, "HISS": -1.94, "r²SCAN": -1.83, "r²SCAN+rVV10": -1.78, "RPBE": -1.79}, "eV over the neutral site alone and H₂ in the gas": {"start": {"HSE06": 0.7, "HISS": 0.65, "r²SCAN": 0.61, "r²SCAN+rVV10": 0.49, "RPBE": 1.05}, "end": {"HSE06": -1.16, "HISS": -1.29, "r²SCAN": -1.22, "r²SCAN+rVV10": -1.3, "RPBE": -0.74}}, "agreement_of_the_functionals": {"spread_of_the_barrier": "0.10 eV, or 16% of HSE06's barrier", "all_give_the_reaction_energy_one_sign": true}, "paths": {"HSE06": {"distance_along_it_angstrom": [0.0, 0.84, 1.89, 2.89, 4.14, 5.34, 6.55], "uncorrected_energy_eV": [0.0, 0.09, 0.43, 0.62, 0.2, -1.41, -1.86], "lengths_angstrom": {"Hf1–H226": [4.62, 4.35, 3.85, 3.34, 2.76, 2.49, 2.02], "Hf1–H227": [4.13, 3.62, 3.24, 2.89, 2.34, 2.13, 2.15], "Hf5–O156": [2.24, 2.25, 2.28, 2.29, 2.35, 2.54, 2.96], "Hf30–H226": [4.75, 4.23, 3.57, 2.88, 1.98, 1.85, 1.89], "Hf30–H227": [4.13, 3.64, 2.97, 2.48, 2.01, 2.28, 2.29], "Hf31–H227": [3.75, 3.58, 3.27, 3.06, 2.7, 2.05, 2.07], "Hf33–H227": [2.2, 2.31, 2.83, 3.17, 3.49, 3.89, 4.26], "H226–H227": [0.75, 0.75, 0.75, 0.76, 0.95, 2.0, 2.07]}}, "r²SCAN": {"distance_along_it_angstrom": [0.0, 1.0, 1.79, 2.83, 4.09, 5.33, 6.49], "uncorrected_energy_eV": [0.0, 0.15, 0.43, 0.62, 0.18, -1.42, -1.83], "lengths_angstrom": {"Hf1–H226": [4.61, 4.26, 3.9, 3.36, 2.77, 2.47, 2.01], "Hf1–H227": [4.11, 3.53, 3.25, 2.86, 2.35, 2.13, 2.14], "Hf5–O156": [2.24, 2.24, 2.27, 2.3, 2.34, 2.53, 2.93], "Hf30–H226": [4.74, 4.11, 3.63, 2.91, 1.98, 1.84, 1.88], "Hf30–H227": [4.12, 3.53, 3.03, 2.47, 2.01, 2.28, 2.28], "Hf31–O156": [2.83, 2.8, 2.75, 2.7, 2.6, 2.3, 2.14], "Hf31–H227": [3.75, 3.54, 3.29, 3.02, 2.68, 2.04, 2.07], "Hf33–H227": [2.21, 2.38, 2.78, 3.17, 3.49, 3.91, 4.25], "H226–H227": [0.75, 0.75, 0.74, 0.76, 0.95, 2.01, 2.06]}}}, "hydrogen's_vibrations_in_r²SCAN": {"moving_atoms_with_all_others_held": ["H226", "H227"], "harmonic_modes_per_cm": {"start": [334, 517, 539, 946, 1018, 4259], "top": ["300i", 367, 619, 783, 1057, 3808], "end": [612, 918, 1073, 1224, 1334, 1660], "H₂ in the gas": [4437]}, "zero_point_energy_to_add_eV": {"barrier": {"H": -0.061, "D": -0.043}, "top_over_H₂_in_the_gas": {"H": 0.14, "D": 0.1}, "reverse_barrier": {"H": -0.011, "D": -0.008}, "reaction_energy": {"H": -0.049, "D": -0.035}}}, "rates": {"about": "Estimates as (kT/h) exp(−barrier/kT), with any zero-point term above, and with no entropy or tunnelling. They are for atoms that already lie as at that end, so the supply of a reactant isn't in them. A barrier under 0.15 eV has none, nor has a path with no top between its ends, or an end that is held or that lies over a dip. The isotope ratio is from the harmonic partition functions of the modes above. An error of 0.1 eV is a factor of 18 at 125 °C, and of 6 at 400 °C.", "forward at 125 °C": {"log10_per_second": {"HSE06": 5.8, "HISS": 5.3, "r²SCAN": 5.8, "r²SCAN+rVV10": 5.7, "RPBE": 6.6}, "spread_in_decades": 1.3, "rate_over_that_with_D_for_every_moving_H": 2.0}, "forward at 400 °C": {"log10_per_second": {"HSE06": 9.0, "HISS": 8.7, "r²SCAN": 9.0, "r²SCAN+rVV10": 8.9, "RPBE": 9.4}, "spread_in_decades": 0.7, "rate_over_that_with_D_for_every_moving_H": 1.7}, "reverse at 125 °C": {"log10_per_second": {"HSE06": -18.3, "HISS": -19.9, "r²SCAN": -18.0, "r²SCAN+rVV10": -17.4, "RPBE": -16.7}, "spread_in_decades": 3.2, "rate_over_that_with_D_for_every_moving_H": 1.0}, "reverse at 400 °C": {"log10_per_second": {"HSE06": -5.3, "HISS": -6.2, "r²SCAN": -5.1, "r²SCAN+rVV10": -4.8, "RPBE": -4.4}, "spread_in_decades": 1.8, "rate_over_that_with_D_for_every_moving_H": 1.0}}, "electrons_in_HSE06": {"gap of amorphous HfO₂, eV": 5.55, "start": {"iao_charges": {"H226": 0.03, "H227": 0.06, "Hf30": 1.44}, "localised orbitals over the valence edge of amorphous HfO₂": [{"eV": 3.19, "spin": "both", "filling": 1.0, "largest_shares": {"Hf31": 0.33, "Hf1": 0.18, "Hf30": 0.16}}, {"eV": 5.65, "spin": "both", "filling": 0.0, "largest_shares": {"Hf31": 0.23, "Hf30": 0.06, "Hf7": 0.06, "Hf18": 0.04}}]}, "top": {"iao_charges": {"H226": -0.05, "H227": 0.01, "Hf31": 1.26, "Hf30": 1.45}, "localised orbitals over the valence edge of amorphous HfO₂": [{"eV": 3.14, "spin": "both", "filling": 1.0, "largest_shares": {"Hf31": 0.27, "Hf1": 0.15, "H227": 0.13, "Hf30": 0.12}}, {"eV": 5.37, "spin": "both", "filling": 0.0, "largest_shares": {"Hf31": 0.22, "Hf33": 0.06, "Hf30": 0.05, "H227": 0.05}}]}, "end": {"iao_charges": {"H226": -0.24, "H227": -0.31, "Hf31": 1.51, "Hf30": 1.47, "Hf1": 1.44}, "localised orbitals over the valence edge of amorphous HfO₂": [{"eV": 0.99, "spin": "both", "filling": 1.0, "largest_shares": {"H226": 0.33, "O161": 0.15, "H227": 0.1, "O64": 0.09}}]}}, "ends_in_HSE06": {"start": [{"atom": "H226", "bonds_angstrom": {"H227": 0.751}}, {"atom": "H227", "bonds_angstrom": {"H226": 0.751, "Hf33": 2.202}, "bond_angles_degrees": [81.7]}, {"atom": "Hf31", "bonds_angstrom": {"O200": 2.077, "O92": 2.132, "O218": 2.136, "O158": 2.167, "O168": 2.191, "O156": 2.824}}, {"atom": "Hf30", "bonds_angstrom": {"O161": 2.004, "O118": 2.077, "O215": 2.17, "O82": 2.175, "O78": 2.286, "O211": 2.315}}, {"atom": "Hf1", "bonds_angstrom": {"O162": 2.082, "O161": 2.09, "O185": 2.102, "O173": 2.123, "O158": 2.194, "O64": 2.247}}], "end": [{"atom": "H226", "bonds_angstrom": {"Hf30": 1.886, "Hf1": 2.022}, "bond_angles_degrees": [110.1]}, {"atom": "H227", "bonds_angstrom": {"Hf31": 2.073, "Hf1": 2.146, "Hf30": 2.286}, "bond_angles_degrees": [92.6, 110.3, 150.6]}, {"atom": "Hf31", "bonds_angstrom": {"H227": 2.073, "O218": 2.077, "O200": 2.108, "O168": 2.115, "O158": 2.124, "O156": 2.133, "O92": 2.298}}, {"atom": "Hf30", "bonds_angstrom": {"H226": 1.886, "O215": 2.041, "O161": 2.062, "O118": 2.125, "O82": 2.198, "H227": 2.286, "O78": 2.314, "O211": 2.726}}, {"atom": "Hf1", "bonds_angstrom": {"H226": 2.022, "O185": 2.081, "O162": 2.125, "O173": 2.139, "O161": 2.142, "H227": 2.146, "O158": 2.232, "O64": 2.36}}]}, "near_atoms_in_HSE06_angstrom": {"start": {"H227": [0.85, 0.4, -1.49], "H226": [0.1, -2.12], "O64": [-0.47, -1.43], "O118": [1.36, -0.01, 1.24], "Hf30": [-0.3, -0.53, 2.37], "O92": [-0.26, 2.31, -1.24], "O167": [2.84, 0.64, -0.61], "Hf1": [-2.85, -0.31, 0.2], "O117": [1.17, -2.42, -1.01], "O161": [-2.08, -1.3, 1.88], "O215": [0.07, -2.56, 1.72], "Hf31": [-1.44, 2.59, 0.51], "Hf33": [-0.75, 1.03, -2.86], "O200": [0.53, 3.01, 0.99], "Hf29": [-0.72, -2.19, -2.38], "O158": [-2.99, 1.68, -0.71], "O211": [-0.2, 1.58, 3.32], "O80": [-0.02, -0.81, -3.79], "O221": [-1.29, -3.51, -0.93], "Hf5": [0.3, -3.96, 0.24], "O82": [1.26, -1.21, 3.72], "Hf18": [0.86, 4.04, -1.04], "O94": [2.8, -0.21, -3.44], "O173": [-4.15, -0.64, -1.44], "O162": [-4.27, 0.81, 1.24], "O185": [-4.03, -1.99, 0.63], "O106": [0.82, 1.63, -4.15], "O78": [-1.53, -0.28, 4.28], "O168": [-1.47, 3.79, 2.34], "Hf7": [0.49, 3.97, 2.85], "Si146": [1.33, 4.54], "O218": [-3.07, 3.96, 0.32], "O156": [-0.69, 5.14, -0.43]}, "top, those over 0.1 Å from the start": {"H227": [0.0, 0.0, 0.0], "H226": [0.41, -0.5, -0.4], "O64": [-1.44, -0.44, -1.55], "O118": [1.6, 0.02, 1.52], "O167": [2.65, 0.63, -0.67]}, "end, those over 0.1 Å from the start": {"H227": [-1.49, 1.04, 1.3], "H226": [-0.82, -0.76, 0.52], "O64": [-0.43, -1.56], "Hf30": [-0.35, -0.65, 2.35], "O92": [-0.09, 2.18, -1.3], "O167": [2.7, 0.65, -0.7], "Hf1": [-2.78, -0.34, 0.28], "O161": [-2.32, -1.25, 2.17], "O215": [-0.08, -2.62, 1.89], "Hf31": [-1.51, 2.88, 0.35], "O211": [-0.25, 1.85, 3.44], "O80": [0.08, -0.81, -3.74], "O221": [-1.1, -3.66, -0.9], "Hf5": [0.49, -3.85, 0.36], "Hf18": [0.91, 3.97, -1.13], "O168": [-1.57, 3.85, 2.24], "Hf7": [0.41, 3.86, 2.89], "Si146": [-1.28, 1.42, 4.6], "O218": [-3.24, 4.04, 0.3], "O156": [-0.89, 4.7, -0.57]}}, "other_routes_in_r²SCAN": ["Its top lies 0.16 eV over the given one's."], "run_times": ["r²SCAN relaxation in our DFT code (225 atoms): 92 s on 16 vCPUs (AMD EPYC).", "r²SCAN single point with a search for lower states in our DFT code, 5 runs (224 to 226 atoms): 206 to 587 s each on 16 vCPUs (AMD EPYC).", "sketches of the reaction's routes from a model of springs: 3 s on 2 vCPUs (AMD EPYC).", "searches for saddles and their ends with a learned potential, and not DFT (226 atoms): 47 s on one shared H100.", "r²SCAN single point in our DFT code, 2 runs (226 atoms): 53 to 65 s each on 16 vCPUs (AMD EPYC, Intel Xeon).", "r²SCAN relaxation of a reaction's end in our DFT code, 5 runs (224 to 226 atoms): 86 to 255 s each on 16 vCPUs (AMD EPYC, AMD EPYC 9755).", "r²SCAN elastic band in our DFT code, 2 runs (226 atoms): 1,072 to 1,666 s each on 16 vCPUs (AMD EPYC 9755, Intel Xeon).", "HSE06 relaxation in our DFT code (225 atoms): 489 s on 16 vCPUs (AMD EPYC).", "HSE06 single point with a search for lower states in our DFT code (225 atoms): 54 s on one H200.", "HSE06 relaxation of a reaction's end in our DFT code, 2 runs (226 atoms): 561 to 986 s each on 16 vCPUs (Intel Xeon).", "HSE06 elastic band in our DFT code (226 atoms): 2,870 s on 32 vCPUs (AMD EPYC).", "HSE06 single point with a search for lower states in our DFT code, 4 runs (224 to 226 atoms): 50 to 59 s each on one H100.", "HSE06 relaxation of a reaction's end in our DFT code (224 atoms): 20 s on one H100.", "HISS single point with a search for lower states in our DFT code, 4 runs (224 to 226 atoms): 66 to 77 s each on one H100.", "HISS single point with a search for lower states in our DFT code (225 atoms): 68 s on one H200.", "RPBE single point with a search for lower states in our DFT code, 5 runs (224 to 226 atoms): 137 to 349 s each on 16 vCPUs (AMD EPYC, Intel Xeon).", "r²SCAN+rVV10 single point with a search for lower states in our DFT code, 5 runs (224 to 226 atoms): 232 to 491 s each on 16 vCPUs (AMD EPYC, Intel Xeon).", "r²SCAN displacements of hydrogen in our DFT code, 3 runs (226 atoms): 322 to 862 s each on 16 vCPUs (AMD EPYC, Intel Xeon)."]}